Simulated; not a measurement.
{"formula": "InVO4", "space_group": "Cmcm", "property": "relaxed structure and ground state", "method": {"name": "BLYP", "program": "dft", "in_general": "The crystal is relaxed with density functional theory in a plane-wave PAW code, using BLYP, a GGA functional, with spin. DFT starts from a learned potential's guess (PET-MAD or PET-OMat) where that lies near the starting structure, and from the starting structure too where the guess goes far. A few collinear magnetic orders are tried wherever a moment survives, and the relaxation keeps the starting symmetry unless such an order lowers it. All this is at 0 K, for perfectly ordered crystals, without zero-point energy, spin–orbit coupling, a Hubbard U or long-range dispersion forces."}, "structure": {"cell": {"a": 5.832, "b": 8.827, "c": 6.828}, "sites": [["In", "4a", 0, 0, 0], ["V", "4c", 0, 0.3548, 0.25], ["O", "8f", 0, 0.2436, 0.0508], ["O", "8g", 0.2436, 0.9687, 0.25]], "relaxed_in": "BLYP", "starting_structure": "a measured one from the Crystallography Open Database", "before_relaxation": {"space_group": "Cmcm", "cell": {"a": 5.765, "b": 8.542, "c": 6.592}, "sites": [["In", "4a", 0, 0, 0], ["V", "4c", 0, 0.3626, 0.25], ["O", "8f", 0, 0.2503, 0.0434], ["O", "8g", 0.2407, 0.9787, 0.25]]}}, "values": {"volume_Å3_per_atom": 14.65, "density_g_per_cm3": 4.34, "formation_energy_eV_per_atom": -2.156, "band_gap_eV": 2.81, "least_direct_gap_eV": 2.9, "magnetic_order": "none"}, "measured": ["Measured at an unlisted temperature: a = 5.765 Å, b = 8.542 Å and c = 6.592 Å (Touboul and Tolédano, Acta Crystallographica B 36, 240, 1980; COD 2106117). The relaxed volume is 8.3% larger. In the measured cell, the relaxed fractional coordinates put every atom within 0.09 Å of its measured place."], "notes_on_the_results": {"notes": ["Relaxed InVO₄: space group Cmcm, 12 atoms in the primitive cell, 14.65 Å³ per atom, 4.34 g/cm³", "Neighbours: In has 6 O (2 at 2.18 and 4 at 2.24 Å) [InO₆ octahedron, angles 79 to 101°]. V has 4 O (2 at 1.68 and 2 at 1.80 Å) [VO₄ tetrahedron]. O1 has 1 V at 1.68 Å and 1 In at 2.18 Å (V–O–In 135°). O2 has 1 V at 1.80 Å and 2 In at 2.24 Å. The shortest In–In distance is 3.41 Å and In–V 3.57 Å.", "Formation energy: −2.156 eV per atom, from tetragonal In (space group I4/mmm), bcc V (space group Im-3m) and O₂ molecules.", "Magnetism: no moments survive from a start with parallel spins.", "Band gap (BLYP): 2.81 eV, indirect, from Γ to a point near k = (0.7, 0, 0). The least direct gap is 2.90 eV, at the zone-boundary point k = (0, 1, 0). Here k is in the reciprocal axes of the conventional cell."]}, "run_times": {"this_calculation": ["BLYP single point, 2 runs (12 atoms): 12 s (60 k-points, spin-polarised) and 17 s (240 k-points) on 4 vCPUs (Intel Xeon).", "BLYP relaxation (12 atoms, 60 k-points, 7 steps): 29 s on 4 vCPUs (Intel Xeon).", "BLYP single point with band energies, 2 runs (12 atoms, 48 k-points): 3 s (bands at 16 k-points) and 18 s (bands at 78 k-points) on 4 vCPUs.", "Together these used 5.3 vCPU-minutes."]}}